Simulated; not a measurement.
{"material": "amorphous SiO₂/largely crystalline HfO₂ with an oxide layer of 75% Al and 25% Y", "family": "dipole layers between amorphous silica and largely crystalline hafnia", "design": {"dopant": "Al", "codopant": "Y", "share": 25}, "added_cations_1e14_per_cm2": {"Al": 5.44, "Y": 1.81}, "method": "Learned potentials made this structure. NEP89 quenched the two films, and PET-MAD relaxed them, and then, with every mass set to 25 u, melted the middle of the stack at 5000 K, held it at 3200 K for 4.5 ps, cooled it to 1400 K in 9 ps and then to 100 K, and relaxed it. r²SCAN at 500 eV (PAW, Γ point, dipole correction) then relaxed it for up to 12 steps, towards 0.12 eV/Å. Atoms tagged 0 stayed where the potentials put them, and those tagged 2 moved as one body. The undoped stacks' and crystalline oxides' values were calculated beforehand in the DFT code, with the same PAW files. A threshold shift is the vacuum step of a blank, which is the same stack with a layer of HfO₂, less this stack's.", "check_against_measurements": "This method missed its check: for six elements, differences between mean shifts were 0.32 V off, where 0.25 was allowed and predicting no change gives 0.44. That supports a large change's direction, and not its size. The other quantities are unchecked. Measured with Al alone, in other stacks: +40 mV for each 10¹⁴/cm² (Suarez-Segovia et al., IEEE Electron Device Letters), and +0.12 V for 0.56 nm of its oxide (Zheng et al., IEEE Transactions on Electron Devices, 2022). Measured with Y alone, in other stacks: −0.14 V for 0.1 nm of its oxide, and −0.22 V for 0.7 nm (Zheng et al., IEEE Transactions on Electron Devices, 2022).", "limits": "There is no silicon channel, gate metal or fixed charge, and the layer was put at the interface by hand. The potentials have no explicit long-range electrostatics. PET-MAD's energies favour large dipoles more than r²SCAN's do, so it probably exaggerates differences between layers. The slab's free faces can set its gap. The melt's height is fixed by an assumed volume for each oxide, which the added thickness mostly repeats.", "note": "This is one small glass. Its step scatters from glass to glass by 0.6 to 1.2 V, depending on the layer, so only the mean of many is a prediction. A state's shares are as the DFT code divides it among the atoms, and another division would give other shares.", "zero_of_the_shifts": "The blank only adds HfO₂ to HfO₂, which should shift nothing, yet its vacuum step lies 0.26 ± 0.05 V from that of the stack with no layer, for an unknown cause. So the zero of these shifts is unsure by about that much, and those from the blank were mostly more negative than the measured ones. This layer's mean shift is negative from the blank and positive from the stack with no layer, so the calculation doesn't show which way it moves a threshold.", "threshold_shift_of_all_cells_V": {"mean": -0.074, "standard_error": 0.081, "cells": 128, "mean_from_the_stack_with_no_layer": 0.19}, "r2SCAN": {"vacuum_step_hafnia_less_silica_eV": -1.092, "slab_gap_eV": 4.16, "highest_filled_state_shares": {"O": 0.95, "Si": 0.0, "Hf": 0.04, "Y": 0.0, "Al": 0.01}, "lowest_empty_state_shares": {"O": 0.41, "Si": 0.0, "Hf": 0.59, "Y": 0.0, "Al": 0.0}, "threshold_shift_V": -0.323, "largest_force_left_eV_per_angstrom": 0.109, "dopants": {"Al": {"effective_coordination_number": 4.12, "oxygen_bond_angstrom": 1.785, "share_of_its_oxygens_on_Si": 0.3, "share_of_its_oxygens_on_Hf": 0.7}, "Y": {"effective_coordination_number": 4.5, "oxygen_bond_angstrom": 2.21, "share_of_its_oxygens_on_Si": 0.67, "share_of_its_oxygens_on_Hf": 0.56}}, "Si_O_Si_bridges": 40, "oxygens_on_one_Si": 15, "O_O_bonds": 0}, "structure_from_the_learned_potentials": {"cell_angstrom": [10.5, 10.5, 28.0], "elements": "O O O O O Si Si O Si Si Si O Si Si O O O Si O Si Si O O Si Si Si O O O O O Si O O O O O O O O Si O O O Si O O O O O O O O Si O O O Si Si O Si Si Si O Si O Si O O O O O Hf O O O Hf O Hf O O O O O O O Hf O O O Hf Hf O O O O Hf O O O O O O Hf Hf O Hf O Hf O O Hf O O Hf Hf O O Hf O Hf O Hf O Hf O Hf O O Hf O Hf O O Hf O O O O O O O Hf Hf Y O O Al O Y Al O Al Al O O O Al O O O Al O O", "tags": "10101100000011110010110100110001001100111010000101011100101101001011011021122222121211221221222121211111111222211122211221121112221212122121121111111111111111111111", "positions_angstrom": [[10.11, 7.292, 10.617], [6.463, 9.793, 5.236], [6.664, 4.381, 12.265], [7.145, 3.904, 5.617], [7.845, 3.148, 16.355], [9.331, 0.78, 8.994], [5.062, 9.721, 6.074], [4.737, 3.018, 6.16], [2.286, 0.317, 6.153], [1.471, 7.931, 7.422], [6.609, 5.971, 8.509], [3.157, 4.156, 7.89], [3.097, 5.753, 11.921], [9.65, 5.907, 11.352], [1.337, 8.239, 9.017], [3.225, 4.499, 12.98], [5.326, 6.929, 8.134], [5.747, 4.28, 6.351], [2.525, 7.182, 12.524], [3.699, 2.698, 7.35], [0.36, 8.669, 10.225], [4.304, 1.349, 11.266], [3.79, 0.089, 5.517], [0.035, 3.724, 13.163], [8.681, 3.822, 6.184], [6.807, 9.943, 8.503], [9.899, 9.937, 9.77], [5.082, 3.758, 10.384], [4.597, 8.189, 5.964], [6.177, 4.528, 7.902], [0.676, 4.201, 8.528], [4.203, 2.433, 10.102], [8.748, 3.639, 7.804], [8.982, 10.395, 5.297], [0.267, 5.135, 12.285], [6.741, 5.858, 10.086], [1.889, 9.407, 6.865], [8.011, 6.479, 7.788], [9.729, 2.188, 9.721], [7.694, 0.755, 8.878], [2.173, 4.238, 9.248], [4.516, 2.015, 8.568], [0.528, 7.993, 14.016], [9.978, 0.842, 7.513], [9.97, 1.032, 5.897], [5.452, 10.163, 7.613], [8.366, 7.775, 5.474], [2.573, 2.851, 10.089], [2.732, 6.909, 7.17], [1.163, 9.208, 11.564], [0.962, 0.732, 5.289], [9.303, 5.979, 15.218], [0.598, 3.773, 14.657], [1.642, 8.484, 13.012], [9.45, 2.54, 5.538], [2.49, 1.681, 7.027], [4.658, 6.098, 11.561], [7.912, 9.303, 5.815], [6.928, 9.689, 11.418], [6.523, 9.175, 9.945], [9.066, 6.73, 6.528], [5.779, 5.032, 11.104], [4.341, 6.862, 6.825], [4.889, 5.607, 5.92], [2.814, 5.988, 16.76], [9.337, 5.275, 5.847], [9.72, 3.71, 9.097], [6.642, 8.891, 12.716], [0.046, 7.358, 6.859], [2.407, 5.384, 10.406], [9.252, 4.771, 10.223], [7.828, 9.237, 7.448], [9.286, 9.428, 21.224], [8.379, 5.908, 18.995], [1.324, 2.054, 18.438], [10.398, 0.679, 20.945], [6.617, 7.678, 22.315], [5.466, 2.428, 22.754], [4.026, 2.426, 21.235], [2.658, 9.42, 22.697], [3.201, 0.016, 16.65], [0.214, 5.929, 22.76], [8.457, 0.574, 17.003], [5.466, 5.932, 22.754], [5.637, 2.206, 14.102], [3.904, 2.42, 19.158], [6.618, 4.179, 22.32], [2.656, 5.923, 22.708], [1.408, 5.928, 16.036], [10.399, 4.177, 20.948], [9.283, 2.429, 21.227], [1.17, 7.86, 18.499], [2.62, 0.677, 20.749], [5.146, 4.176, 20.939], [2.657, 2.419, 22.713], [5.689, 7.472, 17.057], [9.284, 5.929, 21.223], [1.294, 9.918, 18.69], [0.214, 2.426, 22.764], [9.187, 2.21, 19.058], [2.851, 1.897, 14.446], [9.176, 9.837, 19.126], [6.006, 9.83, 15.454], [1.276, 4.154, 18.886], [7.749, 5.418, 13.845], [2.889, 4.681, 17.821], [5.021, 9.357, 17.211], [5.147, 7.675, 20.929], [4.029, 5.925, 21.234], [2.624, 7.664, 20.749], [7.905, 2.432, 22.692], [6.627, 6.945, 18.858], [0.4, 0.456, 15.912], [4.955, 5.841, 19.235], [1.366, 7.674, 22.334], [1.364, 4.174, 22.34], [7.874, 4.178, 20.735], [6.795, 7.054, 14.738], [4.256, 3.604, 14.602], [7.874, 0.683, 20.735], [6.614, 0.679, 22.318], [4.851, 3.043, 16.479], [7.375, 0.454, 18.769], [7.905, 9.429, 22.685], [8.206, 3.969, 18.139], [10.257, 4.187, 17.485], [2.931, 0.713, 18.599], [2.621, 4.166, 20.756], [0.215, 9.426, 22.762], [4.031, 9.425, 21.226], [2.278, 9.878, 13.723], [1.366, 0.674, 22.336], [8.745, 8.984, 14.985], [10.402, 7.679, 20.94], [5.032, 3.914, 18.33], [5.466, 9.428, 22.748], [7.906, 5.932, 22.687], [6.593, 9.089, 18.68], [7.876, 7.676, 20.733], [4.008, 9.591, 19.074], [5.77, 0.733, 17.542], [5.144, 0.678, 20.933], [6.575, 1.707, 15.878], [10.317, 0.69, 18.107], [7.354, 2.266, 12.731], [8.445, 6.405, 12.293], [7.661, 0.55, 11.497], [9.184, 0.161, 15.402], [0.557, 2.421, 12.399], [2.361, 1.338, 12.366], [2.169, 0.442, 15.264], [10.466, 8.017, 17.014], [5.817, 6.067, 15.927], [0.058, 4.862, 15.861], [8.886, 3.719, 13.356], [2.876, 7.428, 17.523], [0.865, 6.019, 19.213], [7.011, 8.774, 14.479], [6.546, 5.198, 17.41], [8.058, 1.102, 14.456], [6.033, 4.722, 14.708], [9.972, 7.671, 15.362], [4.045, 5.663, 15.762], [6.634, 2.8, 18.788]]}, "structure_after_r2SCAN": {"cell_angstrom": [10.5, 10.5, 28.0], "elements": "O O O O O Si Si O Si Si Si O Si Si O O O Si O Si Si O O Si Si Si O O O O O Si O O O O O O O O Si O O O Si O O O O O O O O Si O O O Si Si O Si Si Si O Si O Si O O O O O Hf O O O Hf O Hf O O O O O O O Hf O O O Hf Hf O O O O Hf O O O O O O Hf Hf O Hf O Hf O O Hf O O Hf Hf O O Hf O Hf O Hf O Hf O Hf O O Hf O Hf O O Hf O O O O O O O Hf Hf Y O O Al O Y Al O Al Al O O O Al O O O Al O O", "tags": "10101100000011110010110100110001001100111010000101011100101101001011011021122222121211221221222121211111111222211122211221121112221212122121121111111111111111111111", "positions_angstrom": [[10.062, 7.304, 10.64], [6.463, 9.793, 5.236], [6.555, 4.345, 12.183], [7.145, 3.904, 5.617], [7.604, 3.154, 16.155], [9.303, 0.791, 8.981], [5.062, 9.721, 6.074], [4.737, 3.018, 6.16], [2.286, 0.317, 6.153], [1.471, 7.931, 7.422], [6.609, 5.971, 8.509], [3.157, 4.156, 7.89], [3.006, 5.779, 11.852], [9.575, 5.903, 11.339], [1.304, 8.232, 9.01], [3.08, 4.502, 12.858], [5.326, 6.929, 8.134], [5.747, 4.28, 6.351], [2.406, 7.19, 12.453], [3.699, 2.698, 7.35], [0.298, 8.668, 10.19], [4.237, 1.334, 11.233], [3.79, 0.089, 5.517], [-0.085, 3.657, 13.077], [8.681, 3.822, 6.184], [6.807, 9.943, 8.503], [9.84, 9.924, 9.724], [4.949, 3.8, 10.339], [4.597, 8.189, 5.964], [6.177, 4.528, 7.902], [0.676, 4.201, 8.528], [4.137, 2.432, 10.087], [8.748, 3.639, 7.804], [8.982, 10.395, 5.297], [0.182, 5.088, 12.239], [6.687, 5.86, 10.083], [1.889, 9.407, 6.865], [8.011, 6.479, 7.788], [9.705, 2.194, 9.71], [7.665, 0.776, 8.856], [2.158, 4.236, 9.225], [4.516, 2.015, 8.568], [0.28, 7.948, 13.82], [9.978, 0.842, 7.513], [9.97, 1.032, 5.897], [5.452, 10.163, 7.613], [8.366, 7.775, 5.474], [2.508, 2.831, 10.046], [2.732, 6.909, 7.17], [1.106, 9.256, 11.5], [0.962, 0.732, 5.289], [9.108, 5.943, 15.12], [0.444, 3.704, 14.584], [1.487, 8.457, 12.943], [9.45, 2.54, 5.538], [2.49, 1.681, 7.027], [4.576, 6.133, 11.533], [7.912, 9.303, 5.815], [6.844, 9.624, 11.379], [6.503, 9.124, 9.892], [9.066, 6.73, 6.528], [5.674, 5.052, 11.062], [4.341, 6.862, 6.825], [4.889, 5.607, 5.92], [2.578, 5.982, 16.577], [9.337, 5.275, 5.847], [9.717, 3.716, 9.09], [6.437, 8.835, 12.64], [0.046, 7.358, 6.859], [2.358, 5.414, 10.335], [9.206, 4.802, 10.165], [7.828, 9.237, 7.448], [8.958, 9.427, 21.038], [8.107, 5.902, 18.821], [1.028, 2.049, 18.268], [10.071, 0.677, 20.759], [6.29, 7.676, 22.129], [5.138, 2.427, 22.568], [3.699, 2.425, 21.049], [2.33, 9.418, 22.511], [2.928, 0.001, 16.506], [-0.114, 5.927, 22.574], [8.172, 0.563, 16.826], [5.139, 5.93, 22.568], [5.453, 2.179, 13.94], [3.599, 2.432, 18.975], [6.29, 4.177, 22.134], [2.329, 5.922, 22.522], [1.176, 5.947, 15.847], [10.072, 4.175, 20.762], [8.955, 2.427, 21.041], [0.973, 7.868, 18.347], [2.293, 0.675, 20.564], [4.818, 4.175, 20.753], [2.33, 2.417, 22.527], [5.434, 7.455, 16.868], [8.957, 5.927, 21.037], [0.993, 9.922, 18.55], [-0.114, 2.424, 22.578], [8.873, 2.2, 18.878], [2.655, 1.834, 14.273], [8.858, 9.835, 18.949], [5.764, 9.787, 15.311], [1.026, 4.151, 18.72], [7.584, 5.345, 13.776], [2.621, 4.671, 17.628], [4.737, 9.333, 17.05], [4.82, 7.673, 20.743], [3.701, 5.923, 21.048], [2.296, 7.663, 20.563], [7.577, 2.431, 22.506], [6.343, 6.942, 18.675], [0.151, 0.444, 15.756], [4.674, 5.84, 19.053], [1.038, 7.672, 22.148], [1.037, 4.172, 22.154], [7.546, 4.177, 20.55], [6.606, 6.996, 14.611], [4.055, 3.555, 14.443], [7.546, 0.681, 20.549], [6.287, 0.678, 22.132], [4.599, 3.011, 16.316], [7.074, 0.45, 18.592], [7.577, 9.428, 22.499], [7.94, 3.966, 17.952], [9.999, 4.186, 17.342], [2.638, 0.713, 18.429], [2.294, 4.165, 20.57], [-0.113, 9.425, 22.576], [3.703, 9.423, 21.04], [2.113, 9.804, 13.696], [1.039, 0.673, 22.15], [8.525, 8.939, 14.867], [10.074, 7.678, 20.754], [4.759, 3.905, 18.152], [5.138, 9.427, 22.562], [7.578, 5.931, 22.501], [6.277, 9.078, 18.519], [7.548, 7.675, 20.547], [3.691, 9.578, 18.904], [5.473, 0.716, 17.37], [4.816, 0.677, 20.747], [6.347, 1.679, 15.728], [10.027, 0.685, 17.954], [7.201, 2.218, 12.603], [8.345, 6.365, 12.26], [7.625, 0.454, 11.454], [8.949, 0.121, 15.256], [0.463, 2.367, 12.305], [2.215, 1.203, 12.221], [1.915, 0.434, 15.133], [10.289, 8.027, 16.846], [5.571, 6.038, 15.755], [-0.139, 4.832, 15.733], [8.763, 3.656, 13.231], [2.66, 7.421, 17.34], [0.622, 6.023, 19.025], [6.797, 8.716, 14.394], [6.275, 5.175, 17.244], [7.835, 1.055, 14.31], [5.812, 4.686, 14.561], [9.776, 7.64, 15.215], [3.808, 5.644, 15.588], [6.358, 2.782, 18.586]]}, "run_times": ["melt and quench of 2 cells with the learned potential PET-MAD, 64 runs (164 atoms): 2,008 to 5,995 s each on 4 vCPUs (AMD EPYC, Intel Xeon).", "r²SCAN relaxation, 128 runs (164 atoms): 88 to 833 s each on 16 vCPUs (AMD EPYC, Intel Xeon).", "HSE06 single point, 4 runs (164 atoms): 411 to 614 s each on 16 vCPUs (AMD EPYC)."]}